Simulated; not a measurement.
{"formula": "BaTm2O4", "space_group": "Pnma", "property": "dielectric response", "method": {"name": "r²SCAN perturbation theory, at 0 K", "program": "our DFT code", "known_error": "In our tests against measurements, in r²SCAN, electronic permittivities of main-group and closed-shell compounds were typically 4% too high (65 crystals), and static ones under 20 were 4% off (85, mostly measured at room temperature); in oxides with 4f in the core, three electronic ones were within 7% and four static ones under 30 were 1 to 22% off."}, "notes": ["The indices and the reflectance, at normal incidence, hold well below the gap and above the vibrations, and the polarisability is by Clausius and Mossotti's relation. A single permittivity is a mean over directions, and the single index and the reflectance follow from the mean electronic permittivity. The principal indices are listed lowest first, and the birefringence is their spread.", "Tensors have x along a and y in the plane of a and b, and a Born tensor is that of the atom at its site's listed position, with a row for each direction of the field. An element's sites are numbered in the structure's order.", "The listed frequencies are harmonic, at Γ and transverse, with each degenerate set given once. Stability away from Γ wasn't calculated.", "The remaining notes are on the crystal's structure and ground state.", "Tm is calculated as trivalent, with its 4f electrons held in the core, so their moment and levels are left out. Its PAW file is pslibrary's, regenerated with an added f projector that was set by agreement with VASP.", "Tm's empty 4f level may really lie below the conduction band, and narrow the gap.", "The gap in r²SCAN is usually too narrow, unless a real 4f level lies inside it."], "caution": "The crystal's structure or ground state is in some doubt; see the notes after the results.", "values": {"static_permittivity": 17.0, "electronic_permittivity": 3.99, "ionic_permittivity": 13.0, "refractive_index": 2.0, "principal_refractive_indices": [1.988, 1.989, 2.013], "birefringence": 0.025, "reflectance_below_the_gap": 0.111, "electronic_polarisability_Å3_per_formula_unit": 12.4, "static_permittivity_tensor": [[16.2, 0, 0], [0, 18.2, 0], [0, 0, 16.6]], "electronic_permittivity_tensor": [[3.95, 0, 0], [0, 4.05, 0], [0, 0, 3.96]], "born_charges_e": [{"site": "Ba", "mean": 2.69, "tensor": [[2.93, 0, 0.1], [0, 2.54, 0], [0.09, 0, 2.6]]}, {"site": "Tm1", "mean": 3.77, "tensor": [[3.49, 0, -0.12], [0, 3.95, 0], [-0.15, 0, 3.88]]}, {"site": "Tm2", "mean": 3.72, "tensor": [[3.55, 0, -0.21], [0, 4.07, 0], [-0.15, 0, 3.54]]}, {"site": "O1", "mean": -2.57, "tensor": [[-2.49, 0, -0.16], [0, -2.73, 0], [0, 0, -2.48]]}, {"site": "O2", "mean": -2.53, "tensor": [[-2.89, 0, -0.09], [0, -2.64, 0], [-0.08, 0, -2.07]]}, {"site": "O3", "mean": -2.55, "tensor": [[-2.39, 0, 0.11], [0, -2.73, 0], [0.13, 0, -2.53]]}, {"site": "O4", "mean": -2.52, "tensor": [[-2.18, 0, 0.25], [0, -2.45, 0], [0.36, 0, -2.94]]}], "infrared_active_frequencies_cm-1": [69, 70, 73, 81, 87, 98, 120, 125, 142, 155, 172, 179, 226, 245, 251, 257, 270, 289, 290, 298, 334, 350, 371, 383, 383, 426, 469, 481, 549, 551, 578, 580], "permittivity_that_each_adds": [0.0, 0.03, 0.01, 0.08, 0.02, 0.0, 0.03, 0.38, 0.43, 0.71, 0.0, 0.05, 0.19, 0.5, 0.47, 4.61, 2.78, 0.06, 2.14, 0.03, 0.03, 0.01, 0.01, 0.31, 0.02, 0.1, 0.01, 0.02, 0.0, 0.0, 0.0, 0.0], "other_optical_frequencies_cm-1": [52, 66, 67, 71, 72, 79, 80, 85, 93, 95, 95, 101, 102, 117, 130, 153, 163, 169, 176, 186, 187, 226, 250, 273, 278, 282, 295, 302, 325, 332, 335, 337, 337, 349, 366, 385, 385, 385, 395, 396, 397, 422, 442, 444, 491, 498, 553, 579, 585], "highest_polar_longitudinal_frequency_cm-1": 584}, "structure": {"cell": {"a": 10.304, "b": 3.39, "c": 11.943}, "sites": [["Ba", "4c", 0.2466, 0.25, 0.1497], ["Tm", "4c", 0.0725, 0.25, 0.3894], ["Tm", "4c", 0.0781, 0.25, 0.892], ["O", "4c", 0.0695, 0.25, 0.5737], ["O", "4c", 0.2908, 0.25, 0.8453], ["O", "4c", 0.3866, 0.25, 0.5176], ["O", "4c", 0.4808, 0.25, 0.2828]], "relaxed_in": "r²SCAN", "starting_structure": "a calculated one from the Materials Project"}, "ground_state": {"method": "r²SCAN", "program": "our DFT code", "energy_above_hull_meV_per_atom": 0, "magnetic_order_without_4f_moments": "none"}, "notes_on_the_results": {"notes": ["Of the 13.0 that the ions add to the mean permittivity, 4.61 comes from the vibration at 257 cm⁻¹ (kinetic energy 88% O and 10% Tm), 2.78 from that at 270 cm⁻¹ (85% O and 15% Tm) and 2.14 from that at 290 cm⁻¹ (91% O). The lowest vibration that adds 0.1 or more is at 125 cm⁻¹ (68% Tm, 21% Ba and 11% O), and adds 0.38. The polar vibrations' mean frequency, weighted by what each adds and taken over inverse squares, is 228 cm⁻¹.", "The lowest optical vibration's kinetic energy is 61% Tm and 33% Ba, and the highest one's 98% O.", "The structure's symmetry forbids piezoelectricity.", "The remaining notes are on the crystal's structure and ground state.", "Learned potentials relaxed some other structures of this formula and put them higher, and DFT didn't calculate them, so one may still be lower."]}, "run_times": {"this_property": ["Our DFT code, r²SCAN DFPT Γ-point phonons, permittivity and Born charges with their ground state (28 atoms, 24 k-points, 160-point k-mesh for the field's response in a reduced basis): 22 min on 16 vCPUs (Intel Xeon)."]}}